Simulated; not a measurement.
{"step": "Zr(N(CH3)2)3(Cp)* + H* → Zr(N(CH3)2)2(Cp)* + HN(CH3)2*", "abbreviations": {"Cp": "cyclopentadienyl, C5H5"}, "face": "D0₂₃-ZrAl₃(110)", "about": "Part of a network of reactions for the thermal atomic layer deposition of ZrAl3 on itself. The slab was cut from the crystal at rev-vdW-DF2's lattice (a = 4.007, c = 17.296 Å), and is 8.6 Å thick, with its lowest 57% of atoms held and Al outermost. In rev-vdW-DF2 it had the lowest surface energy of 26 endings of 5 low-index faces that aren't polar, each in its smallest cell, at chemical potentials midway between those of the film's equilibria with its two neighbouring solids. In rev-vdW-DF2's tests of this slab with Cl, CO and an adatom, a finer k-mesh than the energies' moved an energy of adsorption by up to 0.03 eV (1.9%), a wider cell (where the site was the same) by 0.01 eV (0.7%), and more held layers by 0.05 eV (3.6%), where the percentages are of those energies' mean size. The film is taken to be this form of the crystal, though it may grow in another, or be amorphous.", "method": "Plane-wave PAW DFT in our DFT code. rev-vdW-DF2 made the structures and vibrations, from starts that learned potentials proposed, and r²SCAN+rVV10, optB88-vdW and RPBE are single points on those structures. optB88-vdW is close kin to rev-vdW-DF2, so their agreement shows little, and RPBE has no dispersion, so it binds large fragments too weakly. A star marks what is adsorbed. Each fragment is alone in its cell on a clean face, where a film that grows is crowded and rough. Energies are electronic, with no zero-point energy unless they say so. The slab is Al110Zr30, with its lowest 80 atoms held, in a cell of 2.45 nm² by 27.5 Å, with a dipole correction. Its k-mesh is 2×2 shifted for structures and 2×2 shifted for energies, which are extrapolated from a Gaussian smearing of 0.2 eV. Each energy had a search for lower electronic states. rev-vdW-DF2's also tested for a magnet, and the other methods have spin only where it found one. Wavenumbers are with the slab held still, so by the reduced mass the stretch of a bond to one of its atoms is too low, by up to about half where that atom is much the lighter. Reactants and products are each at their lowest found, and apart, from runs that aren't among those timed here. For a metal complex that any cycle doses, a whole silane, H2, O2, O3 and N2O, that is only among the forms in which it lands from the gas. Atoms count as bonded within 1.22 times the sum of their covalent radii plus 0.1 Å, and hollows of different stacking aren't told apart.", "search": "The learned potential PET-MAD began 36 scans and 80 guesses with the bonds half made, and refined the lowest. Another learned potential climbed from 32 copies of the lowest tops. DFT tried 2 of the lowest paths, and a lower one may exist. Moves between sites and conformers are taken to be faster than the step. One calculator jumped between all these structures, which is the likely cause of any warning on its trajectory's energy.", "known_errors": ["Against 15 barriers of small molecules on Ru, Rh, Ir and NiAl, derived from measurements (three are those of functionals that match molecular beams, one of them RPBE), the mean absolute error was 0.41 eV (46% of the mean size) in rev-vdW-DF2, 0.50 (55%) in r²SCAN+rVV10, 0.35 (39%) in optB88-vdW and 0.16 (18%) in RPBE. On average rev-vdW-DF2 put the 7 from the gas 0.56 eV (77%) too low, the 5 splittings on the surface 0.29 eV (31%) too low and the 3 recombinations 0.28 eV (22%) too high. In rev-vdW-DF2, 29 differences between them of over 0.2 eV (0.87 on average) were 58% off, and 86% had the right sign. So rev-vdW-DF2 missed our pass mark (0.2 eV and 25%, with differences under 50% off and 85% right in sign). RPBE met it. Trends between faces are barely tested. No measured case had a halogen, a precursor or a large ligand, or was on Mo or a silicide.", "In all 26 whole reactions that were checked against tabulated enthalpies (of metal halides, carbonyls and RuO₄), all four methods put the way from the gaseous precursor to the film too far uphill, by a mean 1.6 to 1.9 eV a molecule (47% to 57% of the mean size). Their spread doesn't show this error, and how it's shared among the steps is unknown.", "A random 162 steps were searched again on PET-MAD alone, about three times as hard and from another seed. In rev-vdW-DF2 its top was over 0.1 eV lower (about 14% of a typical barrier) in 24, and that much higher in 11. Only 10 of the lower ones were converged saddles that lead to the products, and those were at most 0.5 eV lower.", "As a test of the program alone, VASP made r²SCAN+rVV10 single points on the same structures for 1099 steps of smaller fragments without spin. Its barriers differed from our DFT code's by a mean 0.004 eV (0.6% of their mean size), and by at most 0.03."], "outcome": "The top is a saddle that was converged on DFT's forces, with a negative curvature along its mode. DFT relaxations from its two sides gave the structures before and after it. Those could stop at 0.05 eV/Å, so either may be a shelf and no true minimum. It's the highest point of a path of several stages, not all of which DFT followed.", "top_above_the_reactants_eV": {"rev-vdW-DF2": 1.1, "r²SCAN+rVV10": 1.14, "optB88-vdW": 1.2, "RPBE": 1.31, "range": "0.21 eV, 18% of their mean size (0.10 eV without RPBE)"}, "reaction_energy_eV": {"rev-vdW-DF2": -1.45, "r²SCAN+rVV10": -1.53, "optB88-vdW": -1.31, "RPBE": -1.48, "range": "0.22 eV, 15% of their mean size (0.22 eV without RPBE)", "signs": "agree"}, "rates": {"about": "By transition-state theory, at kT/h over the highest in free energy of the top and the two sides, with no tunnelling, diffusion or count of equivalent paths. Where two fragments meet, a constant is per site, and is to be multiplied by both coverages. The adsorbate's atoms vibrate harmonically on a rigid slab, with imaginary modes and those under 50 cm⁻¹ raised to that, which understates the entropy of what is loosely bound.", "°C": [200, 300, 400], "forward": {"rev-vdW-DF2_zero_point_change_to_the_top_eV": -0.04, "rev-vdW-DF2_prefactor_over_the_top_at_300_°C_per_s": "5.3e+12", "log10_rate_constant_per_s": {"rev-vdW-DF2": [1.4, 3.4, 4.8], "r²SCAN+rVV10": [0.9, 3.0, 4.5], "optB88-vdW": [0.3, 2.5, 4.1], "RPBE": [-0.9, 1.6, 3.3], "range": [2.3, 1.8, 1.5], "range_without_RPBE": [1.1, 0.9, 0.7]}}, "backward": {"rev-vdW-DF2_zero_point_change_to_the_top_eV": -0.27, "rev-vdW-DF2_prefactor_over_the_top_at_300_°C_per_s": "5.4e+12", "log10_rate_constant_per_s": {"rev-vdW-DF2": [-11.7, -7.4, -4.3], "r²SCAN+rVV10": [-13.0, -8.4, -5.2], "optB88-vdW": [-11.3, -7.1, -4.0], "RPBE": [-14.2, -9.4, -6.1], "range": [2.9, 2.3, 2.1], "range_without_RPBE": [1.7, 1.3, 1.2]}}}, "in_rev-vdW-DF2": {"apart": {"Zr(N(CH3)2)3(Cp)*": "Zr to 2 Al; N to 1 Al (×2)", "H*": "H to 2 Al", "Zr(N(CH3)2)2(Cp)*": "Zr to 5 Al; N to 1 Al (×2)", "HN(CH3)2*": "N to 1 Al"}, "along_the_path": {"before": {"eV_against_the_top_on_the_structures_mesh": -0.84, "parting_Zr1–N6_Å": 2.06, "forming_N6–H39_Å": 2.7, "bonded": "Zr to 2 Al; N to 1 Al (×2); H to 2 Al and 1 Zr"}, "top": {"eV_against_the_top_on_the_structures_mesh": 0.0, "parting_Zr1–N6_Å": 2.2, "forming_N6–H39_Å": 1.51, "bonded": "Zr to 2 Al; N to 1 Al (×2)"}, "after": {"eV_against_the_top_on_the_structures_mesh": -0.6, "parting_Zr1–N6_Å": 2.35, "forming_N6–H39_Å": 1.06, "bonded": "Zr to 2 Al; N to 1 Al (×2)"}}, "at_the_top": {"bonds_to_the_slab_Å": {"Zr1–Al(s)": [3.14, 3.15], "N15–Al(s)": [2.08], "N24–Al(s)": [2.08]}, "own_bonds_Å": {"Zr1–N6": 2.2, "C2–N6": 1.46, "N6–C7": 1.46, "Zr1–N15": 2.22, "C11–N15": 1.48, "N15–C16": 1.48, "Zr1–N24": 2.22, "C20–N24": 1.48, "N24–C25": 1.48, "Zr1–C29": 2.6, "Zr1–C31": 2.6, "C29–C31": 1.41, "Zr1–C33": 2.6, "C31–C33": 1.42, "Zr1–C35": 2.6, "C33–C35": 1.41, "Zr1–C37": 2.59, "C29–C37": 1.42, "C35–C37": 1.42}, "bader_charge_e": -0.69, "bader_charges_e": {"Zr1": 2.03, "C2": 0.3, "N6": -1.09, "C7": 0.3, "C11": 0.27, "N15": -1.34, "C16": 0.28, "C20": 0.28, "N24": -1.34, "C25": 0.27, "C29": -0.12, "C31": -0.14, "C33": -0.14, "C35": -0.12, "C37": -0.15}, "work_function_eV": {"clean": 4.21, "with_it": 3.19}, "largest_move_of_a_slab_atom_Å": 0.21, "wavenumbers_cm-1": "1302i 39 46 53 68 85 86 92 117 126 131 143 175 190 199 207 210 213 228 230 238 244 249 253 265 266 280 290 292 295 309 368 426 433 474 477 478 589 590 785 794 808 817 822 833 834 873 875 894 897 899 1003 1005 1013 1017 1021 1043 1049 1051 1060 1063 1085 1088 1103 1110 1113 1120 1138 1188 1189 1202 1253 1368 1371 1373 1376 1378 1398 1399 1402 1406 1413 1413 1417 1421 1422 1433 1436 1436 1439 1440 1443 1446 1452 2818 2821 2829 2830 2888 2891 2926 2930 2931 2932 2952 2953 2987 2988 3002 3006 3019 3021 3134 3137 3149 3162 3167", "structure_Å": "Zr1 0.00 0.00 2.77; C2 0.54 3.14 2.76; H3 0.99 3.95 2.13; H4 -0.55 3.15 2.57; H5 0.72 3.41 3.81; N6 1.13 1.85 2.42; C7 2.56 1.89 2.75; H8 3.07 2.66 2.14; H9 3.05 0.93 2.56; H10 2.72 2.17 3.81; C11 2.50 -1.81 2.50; H12 3.01 -1.02 1.94; H13 2.69 -1.67 3.58; H14 2.98 -2.78 2.23; N15 1.06 -1.85 2.17; C16 0.49 -3.15 2.58; H17 0.67 -3.36 3.65; H18 -0.59 -3.18 2.38; H19 0.96 -3.97 2.00; C20 -3.04 -0.98 2.59; H21 -3.30 -0.91 3.66; H22 -2.58 -1.96 2.39; H23 -3.98 -0.93 2.00; N24 -2.13 0.11 2.17; C25 -2.74 1.42 2.49; H26 -3.82 1.42 2.22; H27 -2.69 1.65 3.57; H28 -2.26 2.23 1.93; C29 0.67 -1.09 5.03; H30 1.36 -1.92 5.05; C31 1.01 0.27 5.15; H32 2.02 0.67 5.25; C33 -0.20 1.02 5.15; H34 -0.29 2.10 5.25; C35 -1.27 0.11 5.03; H36 -2.32 0.37 5.06; C37 -0.74 -1.20 4.94; H38 -1.31 -2.12 4.85; H39 1.18 1.93 0.91; Al(s) -1.73 -0.10 0.14; Al(s) 0.70 -1.58 0.14"}}, "notes": ["Zr(N(CH3)2)3(Cp)* is taken as it lands from the gas, with no full bond from its Zr to the slab. A form with one may be much lower, and may be the one in which it lands on another face.", "Whatever has over nine atoms other than H is in a wider cell than the rest. Each energy is taken against its own cell's clean slab."], "run_times": ["a search for a fragment's poses with the learned potential PET-MAD (178 atoms): 3,676 s on 16 vCPUs (Intel Xeon).", "a search for a step's saddles with the learned potential PET-MAD (179 atoms): 8,053 s on 16 vCPUs (AMD EPYC).", "rev-vdW-DF2 search for a saddle and its ends in our DFT code, with the learned potential PET-MAD choosing the steps (179 atoms): 2,677 s on 16 vCPUs (AMD EPYC).", "rev-vdW-DF2 relaxation of a slab in our DFT code (140 atoms): 65 s on 16 vCPUs (AMD EPYC).", "rev-vdW-DF2 single point on a slab in our DFT code, with a search for lower electronic states, 3 runs (140 to 179 atoms): 54 to 734 s each on 16 vCPUs (AMD EPYC, Intel Xeon).", "r²SCAN+rVV10 single point on a slab in our DFT code, with a search for lower electronic states, 2 runs (140 to 179 atoms): 162 to 318 s each on 16 vCPUs (AMD EPYC, Intel Xeon).", "optB88-vdW single point on a slab in our DFT code, with a search for lower electronic states, 2 runs (140 to 179 atoms): 80 to 87 s each on 16 vCPUs (AMD EPYC, Intel Xeon).", "RPBE single point on a slab in our DFT code, with a search for lower electronic states, 2 runs (140 to 179 atoms): 33 to 65 s each on 16 vCPUs (AMD EPYC).", "searches for saddles and their ends with a learned potential, and not DFT (179 atoms): 35 s on one shared H100.", "rev-vdW-DF2 force constants of an adsorbate by finite differences in our DFT code, 7 runs (179 atoms): 988 to 3,122 s each on 16 vCPUs (AMD EPYC, Intel Xeon)."]}